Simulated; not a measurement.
{"formula": "NiTi3S6", "space_group": "P-31c", "property": "relaxed structure and formation energy", "method": {"name": "r²SCAN", "program": "dft", "known_error": "On magnetic metals in our tests, it missed measured formation enthalpies by 0.08 eV per atom and volumes by 2% on average. Its competing phases and elements may have used any of our builds. Put on one zero, their energies agreed within 0.13 meV per atom in nine of ten, but about one magnetic run in fifty ended in another state."}, "notes": ["A learned potential took the relaxation's first steps, and DFT finished it. No distortion of lower symmetry was looked for, except any that an order of spins or orbitals brings, so the crystal may be unstable against one.", "The hull is built from a list of measured and predicted phases of these elements, in the same method. Most of those were relaxed by a learned potential and then loosely by DFT, which in a few left the potential's cell as it was.", "In our tests the cohesive energies of 22 transition metals missed by 0.4 eV per atom on average, and a compound carries its elements' errors in proportion.", "The states at the Fermi level are averaged over about 0.1 eV.", "A label such as Ti1 counts that element's sites, in the structure's order.", "Without a U, r²SCAN can turn an insulating sulfide or selenide with moments into a metal, as r²SCAN did GaV₄S₈ in our tests, though most such metals had no gap in HSE06 either.", "r²SCAN can give a metal moments that are too large, or that the real one lacks, and can choose the wrong order."], "structure": {"cell": {"a": 5.899, "c": 11.382}, "sites": [["Ni", "2c", "1/3", "2/3", 0.25], ["Ti", "2b", 0, 0, 0], ["Ti", "4f", "1/3", "2/3", 0.5069], ["S", "12i", 0.0063, 0.337, 0.1262]], "relaxed_in": "r²SCAN", "before_relaxation": {"source": "a calculated one from the Materials Project", "space_group": "P-31c", "cell": {"a": 5.896, "c": 11.386}, "sites": [["Ni", "2c", "1/3", "2/3", 0.25], ["Ti", "2b", 0, 0, 0], ["Ti", "4f", "1/3", "2/3", 0.5061], ["S", "12i", 0.0058, 0.3367, 0.1264]]}}, "values": {"formation_energy_eV_per_atom": -1.395, "energy_above_hull_meV_per_atom": 0, "cohesive_energy_eV_per_atom": 5.04, "band_gap_eV": 0.0, "states_at_fermi_level_per_eV_per_atom": 0.42, "unenhanced_sommerfeld_coefficient_mJ_per_K2_per_mol_of_atoms": 0.99, "density_g_per_cm3": 3.82, "volume_Å3_per_atom": 17.15, "magnetic_order": "ferrimagnetic", "kind_of_order_is_decided_in_this_method": true, "net_moment_μB_per_formula_unit": 0.28, "dimensions_of_bonding": 3, "is_polar": false, "nearest_neighbours_Å": {"Ni–S": 2.4, "Ti–S": 2.41}, "neighbours": {"Ni": "6 S at 2.40 Å and 2 Ti at 2.92 Å [NiS₆ octahedron]", "Ti1": "6 S at 2.44 Å [TiS₆ octahedron]", "Ti2": "6 S (3 at 2.41 and 3 at 2.46 Å) and 1 Ni at 2.92 Å [TiS₆ octahedron]", "S": "1 Ni at 2.40 Å and 3 Ti (1 at 2.41, 1 at 2.44 and 1 at 2.46 Å)"}, "shortest_distances_of_other_pairs_Å": {"Ti–Ti": 3.41}, "lowest_mixture_of_other_formulas": [{"formula": "NiTi4S8", "space_group": "C2/m", "share_of_atoms": 0.65, "formation_energy_eV_per_atom": -1.42, "structure_is_from": "the Materials Project"}, {"formula": "NiTi2S4", "space_group": "Cm", "share_of_atoms": 0.35, "formation_energy_eV_per_atom": -1.343, "structure_is_by_analogy": true}], "energy_above_that_mixture_meV_per_atom": -2}, "measured": ["Measured at an unlisted temperature: a = 5.880 Å and c = 11.320 Å (Bulletin de la Societe Chimique de France, page 3063, 1972; COD 1534385). The relaxed volume is 1.2% larger. Only the cell is compared, since that entry's coordinates are uncertain.", "Measured on Ni0.3333TiS2 (alloy): Sommerfeld coefficient 3 mJ/(K²·mol of atoms).", "Measured on Ni0.3333TiS2 (alloy): band gap 0 eV (a metal, no gap).", "Measured: volume 16.95 Å³/atom (diffraction)."], "notes_on_the_results": {"notes": ["Through its 6 S, Ni shares faces with 2 Ti, and corners with 12 Ti. Through its 6 S, Ti1 shares edges with 6 Ti, and corners with 6 Ni. Through its 6 S, Ti2 shares a face with 1 Ni, edges with 6 Ti, and corners with 3 Ni.", "The formation energy is relative to ferromagnetic fcc Ni, ω-Ti (lower in r²SCAN than its usual form) and orthorhombic S₈.", "Another structure of this formula, a measured one (COD 1534384) in space group R-3, is level with the crystal, and has nearly the same volume.", "The relaxed crystal is itself among the listed phases, one from the Materials Project, and the Materials Project or the COD lists a sample in its space group."]}, "run_times": {"relaxation_and_ground_state": ["The learned potential PET-OMat, first guess at the structure, which DFT may not use (20 atoms): 9 s on 4 vCPUs (AMD EPYC).", "r²SCAN single point, 2 runs (20 atoms, spin-polarised): 17 s (75 k-points, light settings) and 48 s (32 k-points) on 4 vCPUs (AMD EPYC).", "r²SCAN single point, 12 runs: from 6 s (20 atoms, 196 k-points, light settings) to 98 s (40 atoms, 96 k-points, spin-polarised, light settings) on 16 vCPUs, summing to 6.8 min.", "r²SCAN relaxation, 2 runs (spin-polarised): 18 s (20 atoms, 150 k-points, 7 steps) and 44 s (40 atoms, 60 k-points, 5 steps) on 16 vCPUs (AMD EPYC).", "r²SCAN single point with band energies (20 atoms, 324 k-points, bands at 98 k-points, spin-polarised): 43 s on 16 vCPUs (AMD EPYC).", "Together these used 2.4 vCPU-hours."]}}